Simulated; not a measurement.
{"material": "amorphous SiO₂/largely crystalline HfO₂ with an oxide layer of 50% Ge and 50% V, at 3.6×10¹⁴ cations/cm²", "family": "thinner and thicker dipole layers between amorphous silica and largely crystalline hafnia", "design": {"dopant": "V", "codopant": "Ge", "share": 50, "cations": 4}, "added_cations_1e14_per_cm2": {"Ge": 1.81, "V": 1.81}, "method": "Learned potentials made this structure. NEP89 quenched the two films, and PET-MAD relaxed them, and then, with every mass set to 25 u, melted the middle of the stack at 5000 K, held it at 3200 K for 4.5 ps, cooled it to 1400 K in 9 ps and then to 100 K, and relaxed it. r²SCAN at 500 eV (PAW, Γ point, dipole correction) then relaxed it for up to 12 steps, towards 0.12 eV/Å. Atoms tagged 0 stayed where the potentials put them, and those tagged 2 moved as one body. The undoped stacks' and crystalline oxides' values were calculated beforehand in the DFT code, with the same PAW files. A threshold shift is the vacuum step of a blank, which is the same stack with a layer of HfO₂, less this stack's. The blank's layer has as many cations as this one. What HSE06 adds to the blank is taken from a blank with eight. No cell was tested for whether bonds still join the silica to the hafnia.", "check_against_measurements": "At this dose the method failed its check. With La, Al and Y, mean shifts from the blank were 0.165 V off, where predicting no shift gives 0.166, though the three came out in the measured order. From the stack with no layer, which wasn't the check's zero, they were 0.05 V off. The measured values were interpolated or scaled from other doses, and the other elements and quantities are unchecked at this one. No measured shift was compared for Ge. No measured shift was compared for V.", "limits": "There is no silicon channel, gate metal or fixed charge, and the layer was put at the interface by hand. The potentials have no explicit long-range electrostatics. PET-MAD's energies favour large dipoles more than r²SCAN's do, so it probably exaggerates differences between layers. The slab's free faces can set its gap. The melt's height is fixed by an assumed volume for each oxide, which the added thickness mostly repeats.", "note": "This is one small glass. Its step scatters from glass to glass by 0.6 to 1.2 V, depending on the layer, so only the mean of many is a prediction. A state's shares are as the DFT code divides it among the atoms, and another division would give other shares.", "zero_of_the_shifts": "The blank only adds HfO₂ to HfO₂, which should shift nothing, yet its vacuum step lies 0.21 ± 0.05 V from that of the stack with no layer, for an unknown cause. So the zero of these shifts is unsure by about that much, and those from the blank were mostly more negative than the measured ones. This layer's mean shift is negative from the blank and positive from the stack with no layer, so the calculation doesn't show which way it moves a threshold.", "threshold_shift_of_all_cells_V": {"mean": -0.14, "standard_error": 0.072, "cells": 121, "mean_from_the_stack_with_no_layer": 0.063}, "r2SCAN": {"vacuum_step_hafnia_less_silica_eV": -0.955, "slab_gap_eV": 2.412, "highest_filled_state_shares": {"O": 0.95, "Si": 0.0, "Hf": 0.04, "V": 0.0, "Ge": 0.0}, "lowest_empty_state_shares": {"O": 0.24, "Si": 0.0, "Hf": 0.03, "V": 0.73, "Ge": 0.0}, "threshold_shift_V": -0.587, "largest_force_left_eV_per_angstrom": 0.101, "dopants": {"Ge": {"effective_coordination_number": 3.96, "oxygen_bond_angstrom": 1.754, "share_of_its_oxygens_on_Si": 0.43, "share_of_its_oxygens_on_Hf": 0.43}, "V": {"effective_coordination_number": 4.18, "oxygen_bond_angstrom": 1.752, "share_of_its_oxygens_on_Si": 0.11, "share_of_its_oxygens_on_Hf": 0.89}}, "Si_O_Si_bridges": 45, "oxygens_on_one_Si": 6, "O_O_bonds": 0}, "structure_from_the_learned_potentials": {"cell_angstrom": [10.5, 10.5, 28.0], "elements": "O Si Si Si O O O Si O O O O O O O Si O O Si Si O O Si O O Si O O Si O Si O Si O Si O O O Si O O O O O Si Si O O O Si O O O O Si O O Si O O O O O Si O Si O Si Si Si O O O O O Hf O Hf O O Hf Hf Hf Hf Hf O O O Hf O O O O Hf O Hf O O O O O O O O O O O O O Hf O Hf Hf O Hf Hf O O O O Hf Hf O O O Hf O O Hf O Hf Hf Hf O O O Hf O O O O Hf O O V O Ge O O O O O Ge V O O O", "tags": "1110101001101010110001001000111010000111111011110110101010000101001110101111211111112121212222212212122212221221222111112111222111222211221221211111111111111", "positions_angstrom": [[8.257, 7.2, 12.79], [5.752, 9.188, 10.148], [9.521, 8.174, 12.595], [6.634, 8.382, 7.452], [7.13, 2.439, 17.02], [3.826, 2.789, 8.767], [6.632, 8.69, 11.411], [9.465, 2.589, 8.219], [0.504, 2.255, 7.756], [5.747, 7.152, 13.302], [9.832, 8.27, 10.976], [0.215, 10.23, 7.713], [4.397, 8.246, 10.181], [9.564, 5.928, 6.032], [5.24, 0.225, 10.223], [0.152, 10.073, 6.078], [0.275, 3.312, 11.445], [6.862, 3.283, 11.103], [8.408, 1.641, 5.783], [4.251, 2.934, 7.227], [5.741, 6.997, 7.454], [3.267, 10.018, 11.722], [5.97, 5.375, 7.374], [7.142, 5.053, 6.311], [4.234, 8.824, 14.737], [5.689, 0.572, 6.045], [8.088, 7.968, 6.908], [10.138, 7.206, 8.342], [0.077, 1.853, 10.79], [1.544, 5.182, 12.658], [6.215, 4.622, 10.422], [8.391, 1.663, 7.417], [3.53, 3.41, 10.21], [6.766, 9.087, 8.894], [2.854, 0.858, 6.09], [1.548, 0.157, 5.418], [4.211, 0.313, 5.375], [1.226, 1.075, 9.922], [0.247, 7.382, 9.929], [4.87, 8.062, 19.171], [4.639, 4.46, 10.711], [9.228, 9.594, 13.336], [2.21, 4.32, 10.161], [4.683, 4.481, 6.928], [6.806, 7.238, 12.116], [3.112, 8.444, 11.191], [3.272, 7.561, 12.582], [9.338, 2.12, 9.764], [3.076, 2.492, 6.165], [6.751, 2.261, 12.384], [0.167, 5.849, 10.475], [6.43, 4.784, 8.81], [6.722, 5.994, 11.093], [9.149, 4.119, 7.823], [4.274, 7.412, 13.889], [2.651, 0.53, 7.701], [1.778, 7.993, 10.303], [9.586, 7.378, 6.809], [9.504, 0.503, 5.384], [8.792, 3.213, 5.384], [6.974, 1.133, 5.194], [3.387, 2.103, 11.145], [6.045, 9.573, 6.539], [4.28, 0.786, 11.426], [5.433, 1.809, 7.081], [8.686, 4.574, 6.329], [10.459, 0.867, 12.037], [9.26, 0.696, 13.095], [1.045, 4.701, 11.193], [1.196, 0.878, 8.334], [5.386, 1.347, 12.489], [10.424, 8.464, 5.912], [8.426, 2.544, 19.082], [2.535, 0.336, 16.039], [10.078, 7.991, 17.222], [8.439, 6.566, 17.609], [10.135, 1.263, 20.991], [3.404, 4.104, 18.718], [1.324, 7.876, 19.157], [8.381, 5.123, 19.032], [5.766, 2.705, 15.308], [10.162, 4.043, 18.668], [10.165, 9.34, 18.674], [6.571, 9.114, 18.592], [6.635, 5.042, 22.379], [5.146, 5.308, 18.814], [4.886, 8.994, 22.744], [4.941, 2.746, 19.154], [4.886, 7.626, 21.273], [2.761, 2.959, 17.142], [3.131, 3.792, 20.794], [6.635, 6.51, 20.985], [10.138, 3.791, 20.796], [10.134, 5.04, 22.382], [3.133, 1.262, 20.988], [3.022, 4.249, 15.482], [4.882, 3.745, 22.744], [1.388, 8.991, 22.745], [4.97, 4.074, 16.565], [10.134, 6.51, 20.989], [5.101, 0.804, 15.359], [1.387, 3.744, 22.756], [1.384, 0.933, 22.806], [8.385, 0.937, 22.805], [1.486, 2.956, 14.9], [8.381, 6.189, 22.803], [6.642, 3.789, 20.796], [4.886, 0.935, 22.798], [3.168, 5.574, 17.26], [4.886, 2.376, 21.272], [6.642, 9.039, 20.79], [1.31, 1.554, 17.313], [1.384, 7.625, 21.271], [1.384, 6.187, 22.803], [8.386, 7.628, 21.271], [1.332, 6.607, 17.402], [1.525, 5.831, 15.355], [9.859, 0.468, 17.304], [10.202, 2.9, 16.823], [1.141, 2.497, 19.094], [10.135, 10.288, 22.376], [3.08, 9.043, 18.663], [1.407, 5.096, 18.869], [7.039, 5.261, 16.899], [3.137, 6.511, 20.989], [6.637, 10.291, 22.375], [10.137, 9.04, 20.789], [9.495, 1.604, 14.438], [6.678, 3.845, 18.558], [7.18, 10.438, 17.06], [1.384, 2.378, 21.28], [8.387, 2.38, 21.278], [3.134, 10.287, 22.375], [8.39, 3.745, 22.755], [9.714, 4.604, 14.285], [8.322, 7.955, 19.124], [3.134, 5.04, 22.38], [6.639, 1.262, 20.986], [8.281, 10.469, 19.165], [4.887, 6.188, 22.806], [8.388, 8.994, 22.746], [5.194, 6.161, 16.947], [3.134, 9.039, 20.788], [2.761, 8.082, 17.019], [4.051, 10.131, 15.917], [6.62, 7.703, 17.157], [10.272, 3.09, 15.015], [4.187, 3.287, 14.294], [1.507, 10.393, 18.537], [4.617, 10.018, 17.606], [7.943, 1.173, 12.304], [6.94, 3.051, 13.779], [0.511, 5.789, 13.947], [8.238, 1.063, 17.751], [10.074, 5.487, 17.168], [4.18, 6.213, 14.995], [0.175, 7.428, 13.468]]}, "structure_after_r2SCAN": {"cell_angstrom": [10.5, 10.5, 28.0], "elements": "O Si Si Si O O O Si O O O O O O O Si O O Si Si O O Si O O Si O O Si O Si O Si O Si O O O Si O O O O O Si Si O O O Si O O O O Si O O Si O O O O O Si O Si O Si Si Si O O O O O Hf O Hf O O Hf Hf Hf Hf Hf O O O Hf O O O O Hf O Hf O O O O O O O O O O O O O Hf O Hf Hf O Hf Hf O O O O Hf Hf O O O Hf O O Hf O Hf Hf Hf O O O Hf O O O O Hf O O V O Ge O O O O O Ge V O O O", "tags": "1110101001101010110001001000111010000111111011110110101010000101001110101111211111112121212222212212122212221221222111112111222111222211221221211111111111111", "positions_angstrom": [[8.061, 7.204, 12.772], [5.662, 9.21, 10.082], [9.321, 8.163, 12.497], [6.634, 8.382, 7.452], [6.591, 2.331, 16.767], [3.826, 2.789, 8.767], [6.417, 8.692, 11.417], [9.465, 2.589, 8.219], [0.504, 2.255, 7.756], [5.534, 7.117, 13.31], [9.662, 8.251, 10.892], [0.215, 10.23, 7.713], [4.285, 8.299, 10.012], [9.564, 5.928, 6.032], [5.153, 0.25, 10.147], [0.152, 10.073, 6.078], [0.244, 3.282, 11.401], [6.737, 3.283, 11.032], [8.408, 1.641, 5.783], [4.251, 2.934, 7.227], [5.741, 6.997, 7.454], [3.161, 10.018, 11.619], [5.97, 5.375, 7.374], [7.142, 5.053, 6.311], [3.852, 8.764, 14.585], [5.689, 0.572, 6.045], [8.088, 7.968, 6.908], [10.138, 7.206, 8.342], [0.031, 1.818, 10.776], [1.413, 5.157, 12.629], [6.118, 4.643, 10.398], [8.391, 1.663, 7.417], [3.455, 3.432, 10.178], [6.766, 9.087, 8.894], [2.854, 0.858, 6.09], [1.548, 0.157, 5.418], [4.211, 0.313, 5.375], [1.187, 1.036, 9.923], [0.157, 7.386, 9.909], [4.289, 7.938, 18.89], [4.537, 4.51, 10.665], [9.008, 9.57, 13.221], [2.13, 4.334, 10.087], [4.683, 4.481, 6.928], [6.597, 7.242, 12.127], [3.007, 8.467, 11.038], [3.13, 7.513, 12.362], [9.307, 2.108, 9.747], [3.076, 2.492, 6.165], [6.617, 2.24, 12.284], [0.091, 5.861, 10.485], [6.43, 4.784, 8.81], [6.572, 6.021, 11.08], [9.149, 4.119, 7.823], [3.995, 7.36, 13.748], [2.651, 0.53, 7.701], [1.655, 8.05, 10.189], [9.586, 7.378, 6.809], [9.504, 0.503, 5.384], [8.792, 3.213, 5.384], [6.974, 1.133, 5.194], [3.292, 2.124, 11.102], [6.045, 9.573, 6.539], [4.167, 0.787, 11.343], [5.433, 1.809, 7.081], [8.686, 4.574, 6.329], [10.341, 0.839, 12.013], [9.05, 0.655, 12.953], [0.977, 4.683, 11.139], [1.196, 0.878, 8.334], [5.256, 1.32, 12.436], [10.424, 8.464, 5.912], [7.85, 2.431, 18.828], [2.002, 0.239, 15.774], [9.517, 7.908, 16.976], [7.866, 6.462, 17.356], [9.537, 1.151, 20.731], [2.835, 3.98, 18.472], [0.746, 7.788, 18.911], [7.803, 5.021, 18.779], [5.311, 2.678, 15.032], [9.592, 3.951, 18.422], [9.59, 9.246, 18.416], [5.998, 9.017, 18.341], [6.037, 4.93, 22.12], [4.59, 5.174, 18.607], [4.288, 8.882, 22.484], [4.362, 2.614, 18.897], [4.288, 7.514, 21.014], [2.217, 2.852, 16.89], [2.532, 3.679, 20.534], [6.036, 6.398, 20.725], [9.54, 3.679, 20.537], [9.536, 4.928, 22.123], [2.534, 1.15, 20.729], [2.573, 4.16, 15.232], [4.284, 3.633, 22.485], [0.789, 8.878, 22.486], [4.435, 3.954, 16.348], [9.536, 6.398, 20.73], [4.558, 0.813, 15.159], [0.789, 3.632, 22.497], [0.786, 0.821, 22.546], [7.786, 0.825, 22.545], [1.044, 2.911, 14.622], [7.783, 6.076, 22.544], [6.044, 3.677, 20.537], [4.288, 0.823, 22.538], [2.637, 5.471, 17.058], [4.287, 2.264, 21.013], [6.044, 8.927, 20.531], [0.758, 1.465, 17.053], [0.786, 7.513, 21.011], [0.785, 6.075, 22.544], [7.787, 7.515, 21.012], [0.787, 6.496, 17.192], [1.05, 5.709, 15.221], [9.279, 0.396, 17.058], [9.71, 2.861, 16.562], [0.563, 2.388, 18.834], [9.537, 10.175, 22.117], [2.496, 8.949, 18.407], [0.836, 4.994, 18.641], [6.468, 5.16, 16.656], [2.538, 6.399, 20.729], [6.039, 10.179, 22.116], [9.539, 8.928, 20.53], [9.146, 1.542, 14.305], [6.099, 3.73, 18.308], [6.611, 10.315, 16.802], [0.786, 2.266, 21.02], [7.789, 2.268, 21.018], [2.536, 10.175, 22.116], [7.792, 3.633, 22.495], [9.34, 4.574, 13.942], [7.741, 7.855, 18.863], [2.536, 4.928, 22.121], [6.04, 1.15, 20.726], [7.688, 10.374, 18.927], [4.288, 6.075, 22.547], [7.79, 8.882, 22.487], [4.637, 6.095, 16.783], [2.536, 8.927, 20.529], [2.203, 7.973, 16.78], [3.547, 10.101, 15.702], [6.057, 7.62, 16.905], [9.843, 3.088, 14.781], [3.784, 3.301, 13.981], [0.931, 10.293, 18.251], [4.046, 9.972, 17.4], [7.788, 1.148, 12.092], [6.731, 3.013, 13.691], [0.176, 5.741, 13.744], [7.658, 0.952, 17.503], [9.511, 5.4, 16.93], [3.742, 6.149, 14.797], [-0.0, 7.409, 13.314]]}, "run_times": ["melt and quench of 2 cells with the learned potential PET-MAD, 64 runs (157 atoms): 1,964 to 4,456 s each on 4 vCPUs (AMD EPYC, Intel Xeon).", "r²SCAN relaxation, 128 runs (157 atoms): 90 to 927 s each on 16 vCPUs (AMD EPYC, Intel Xeon).", "HSE06 single point, 4 runs (157 atoms): 409 to 701 s each on 16 vCPUs (AMD EPYC)."]}